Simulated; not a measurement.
{"formula": "AcH2I", "space_group": "P-3m1", "property": "spin–orbit splittings at the band edges", "method": {"name": "r²SCAN with spin–orbit coupling", "program": "dft", "known_error": "In our tests on 11 semiconductors with no atom heavier than tellurium, r²SCAN's split-off energies were typically 5% under the measured ones (in Carrier and Wei, arXiv:cond-mat/0403409), while its gaps are usually too narrow, and its spin splittings have had only one test against measurement (Sakano et al., arXiv:1205.3005)."}, "notes": ["The bands, and so the gap, were made self-consistent with spin–orbit coupling, with no atom moved.", "The crystal has an inversion, which with time reversal keeps every level twofold, so no band's spins are split.", "The ground state's gap with the coupling is from another run, whose band edges were sought in another way.", "Coordinates of k are in the reciprocal axes of the conventional cell.", "The remaining notes are on the crystal's structure and ground state.", "The gap in r²SCAN+rVV10 is typically 20 to 30% too narrow, by our tests."], "values": {"r²SCAN_gap_without_the_coupling_eV": 3.1, "r²SCAN_gap_with_the_coupling_eV": 3.06, "valence_top_at": "near k = (0.04, 0.04, 0.5)", "conduction_bottom_at": "K", "valence_spin_splitting_meV": 0, "valence_spin_splitting_coefficient_α_eV_Å": 0, "conduction_spin_splitting_meV": 0, "conduction_spin_splitting_coefficient_α_eV_Å": 0}, "structure": {"cell": {"a": 4.272, "c": 11.628}, "sites": [["Ac", "2d", "1/3", "2/3", 0.154], ["H", "2c", 0, 0, 0.1353], ["H", "2d", "1/3", "2/3", 0.9367], ["I", "2d", "1/3", "2/3", 0.6485]], "relaxed_in": "r²SCAN+rVV10", "starting_structure": "a calculated one from the Alexandria database"}, "ground_state": {"method": "r²SCAN+rVV10", "program": "dft", "energy_above_hull_meV_per_atom": 0, "magnetic_order": "none"}, "notes_on_the_results": {"notes": ["Without the coupling, neither edge is a threefold level that lies clear of the other bands, so no split-off energy is given."]}, "run_times": {"this_property": ["r²SCAN single point, 2 runs (8 atoms): 7 s (54 k-points) and 10 s (243 k-points) on 4 vCPUs (AMD EPYC).", "r²SCAN single point with band energies, 3 runs (8 atoms, 54 k-points): from 7 s (bands at 32 k-points) to 10 s (bands at 58 k-points) on 4 vCPUs (AMD EPYC), summing to 24 s.", "r²SCAN+SOC single point with band energies (8 atoms, 54 k-points, with a search for the band edges over many further k-points): 76 s on 16 vCPUs (AMD EPYC).", "Together these used 23 vCPU-minutes."]}}